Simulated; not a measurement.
{"step": "H in the O vacancy + H on a nearby anion → the vacancy + H₂, in a cell of charge +2", "site": "a vacancy of O", "place": "0.5 Å into the amorphous InGaZnO₄ from interface 2, amorphous InGaZnO₄ over amorphous HfO₂", "stack": "amorphous HfO₂ on amorphous InGaZnO₄", "series": ["the reactions of one O vacancy (at O238, a vacancy of O) in a stack of amorphous HfO₂ on amorphous InGaZnO₄, by the reagent", "the step H in the O vacancy + H on a nearby anion → the vacancy + H₂, in a cell of charge +2, at the O vacancy of amorphous InGaZnO₄ in a stack of amorphous HfO₂ on amorphous InGaZnO₄, by its depth at interface 2, amorphous InGaZnO₄ over amorphous HfO₂", "H in the O vacancy + H on a nearby anion → the vacancy + H₂, in a cell of charge +2, at the vacancy that O238 leaves in a stack of amorphous HfO₂ on amorphous InGa₃Zn₂O₈, and in stacks made from the same glass, by the channel's share of In among In and Ga"], "model": "The clean cell has 260 atoms and is 11.0 × 11.0 Å in the plane. It repeats 14 Å of amorphous InGaZnO₄ and 12 Å of amorphous HfO₂, with no vacuum. The periodic stack has 14 Å of amorphous InGaZnO₄ and 12 Å of amorphous HfO₂, with two abrupt interfaces and no hydrogen. Both glasses were melted and quenched together, with walls to keep their cations from mixing, on the learned potential NEP89, and then annealed on the learned potential PET-MAD, while a restraint kept the layers from polarising along the normal. This one was chosen from 8 that r²SCAN relaxed, by their energies, gaps, built-in fields and odd coordinations. r²SCAN aged it by keeping whichever of 280 local disturbances lowered it, and relaxed its atoms and its period at a fixed area. It is one model of many possible local structures.", "method": "Plane-wave PAW DFT in our DFT code, with waves that fade out about a cutoff of 510 eV and end at 561, the one k-point (¼, ¼, ¼) and 0.01 eV of Gaussian smearing. A model of springs sketched routes for this step, with its possible partners and the sides from which they meet. A learned potential followed those, and proposed 3 routes. The meta-GGA r²SCAN took a single point at each one's top, and relaxed the ends of each, with all atoms free in a fixed lattice. It ran a climbing-image nudged elastic band of five inner images on 1 of them. The screened hybrid HSE06 then relaxed that route's ends and band again. The values in the double range-separated hybrid HISS are single points on HSE06's structures. A charge's periodic images are removed by this study's own solution of Komsa and Pasquarello's model for layered dielectrics. A band edge is the bulk's in the same functional, lined up by the potential in its layer. Every functional's start, top and end were solved with a search for lower electronic states. This is one step at one site of one model, and another mechanism can be lower. The energies have no vibrations, tunnelling or temperature.", "known_errors": "Against 10 measured activation energies of H₂'s reaction with dangling bonds and of the H's loss, with zero-point terms, HSE06 was 0.35 eV off on average (16% of their size). That missed our marks, but beat predicting no change between like cases. The others' mean misses were: HISS 0.36 eV (17%), r²SCAN 0.39 eV (18%). At the Si and Ge of a channel, its barriers counted from H₂ in the gas were on average 0.33 eV too low (21%), and its energies to free an H atom 0.48 eV too high (18%). Some of the measured barriers count from H₂ dissolved in the oxide, which could move that first error by 0.1 eV (6%) either way. Those are all in Si, SiGe, SiC or SiO₂, and no other material's, passivant's or step's energy was checked. In 162 cases drawn at random, a wider search from another seed found a top over 0.1 eV lower in r²SCAN for 11, by up to 1.05 eV (65% of its barrier). In 124 cases, VASP's r²SCAN barrier on the same structures differed by 0.01 eV on average (0.9%).", "notes": ["In r²SCAN another route's start, with the reactants placed otherwise, lies 0.68 eV under this one's, so the barrier from there is that much higher."], "conventions": "The reaction energy is the end's less the start's. Each is this route's own local minimum, with the reactants or the products side by side, and their lowest form can lie well under it. Atoms keep their numbers in the clean stack, but for added ones and the site's own H, which follow those, and z runs across the layers. Each near atom is given in one periodic image, so a bond may cross the cell's edge. An IAO charge is an atom's charge in our DFT code's intrinsic atomic orbitals. This thin cell's gap is wider than the bulk's, so it can hold a carrier on atoms that it would leave in a thick layer.", "bonds_in_HSE06": {"broken": ["In35–H261", "Zn46–H261", "O207–H262"], "formed": ["Hf150–O207", "H261–H262"]}, "barrier_eV": {"HSE06": 0.62, "HISS": 0.7, "r²SCAN": 0.48}, "reverse_barrier_eV": {"HSE06": 0.23, "HISS": 0.27, "r²SCAN": 0.24}, "reaction_energy_eV": {"HSE06": 0.39, "HISS": 0.42, "r²SCAN": 0.24}, "agreement_of_the_functionals": {"spread_of_the_barrier": "0.22 eV, or 35% of HSE06's barrier", "all_give_the_reaction_energy_one_sign": true}, "paths": {"HSE06": {"distance_along_it_angstrom": [0.0, 0.33, 0.67, 1.0, 1.4, 1.89, 2.27], "uncorrected_energy_eV": [0.0, 0.04, 0.28, 0.62, 0.52, 0.42, 0.39], "lengths_angstrom": {"In35–H261": [1.91, 1.89, 1.93, 2.04, 2.18, 2.33, 2.4], "Zn46–H261": [1.94, 2.12, 2.27, 2.3, 2.32, 2.35, 2.33], "Hf149–H261": [2.85, 2.84, 2.76, 2.7, 2.67, 2.58, 2.59], "Hf150–O207": [2.93, 2.95, 2.98, 2.86, 2.62, 2.48, 2.46], "Hf155–H261": [3.1, 3.11, 3.21, 3.25, 3.15, 2.97, 2.89], "O207–H262": [0.98, 0.99, 1.06, 1.43, 1.83, 2.26, 2.57], "H261–H262": [1.64, 1.52, 1.19, 0.88, 0.78, 0.76, 0.77]}}, "r²SCAN": {"distance_along_it_angstrom": [0.0, 0.3, 0.64, 0.97, 1.37, 1.87, 2.26], "uncorrected_energy_eV": [0.0, 0.03, 0.2, 0.48, 0.38, 0.28, 0.25], "lengths_angstrom": {"In35–H261": [1.93, 1.89, 1.91, 2.03, 2.17, 2.32, 2.41], "Zn46–H261": [1.91, 2.1, 2.29, 2.33, 2.33, 2.36, 2.35], "Hf149–H261": [2.84, 2.82, 2.75, 2.68, 2.67, 2.58, 2.59], "Hf150–O207": [2.91, 2.92, 2.94, 2.82, 2.61, 2.47, 2.44], "Hf155–H261": [3.12, 3.12, 3.19, 3.25, 3.15, 2.97, 2.89], "O207–H262": [0.98, 0.99, 1.06, 1.42, 1.84, 2.26, 2.58], "H261–H262": [1.61, 1.5, 1.21, 0.89, 0.78, 0.76, 0.76]}}}, "hydrogen's_vibrations_in_r²SCAN": {"moving_atoms_with_all_others_held": ["H261", "H262"], "harmonic_modes_per_cm": {"start": [753, 796, 872, 1021, 1224, 3219], "top": ["365i", 639, 911, 1270, 1398, 2231], "end": [356, 551, 609, 730, 901, 3980]}, "zero_point_energy_to_add_eV": {"barrier": {"H": -0.089, "D": -0.063}, "reverse_barrier": {"H": -0.042, "D": -0.03}, "reaction_energy": {"H": -0.047, "D": -0.033}}}, "rates": {"about": "Estimates as (kT/h) exp(−barrier/kT), with any zero-point term above, and with no entropy or tunnelling. They are for atoms that already lie as at that end, so the supply of a reactant isn't in them. A barrier under 0.15 eV has none, nor has a path with no top between its ends, or an end that is held or that lies over a dip. The isotope ratio is from the harmonic partition functions of the modes above. An error of 0.1 eV is a factor of 18 at 125 °C, and of 6 at 400 °C.", "forward at 125 °C": {"log10_per_second": {"HSE06": 6.2, "HISS": 5.2, "r²SCAN": 8.0}, "spread_in_decades": 2.8, "rate_over_that_with_D_for_every_moving_H": 2.3}, "forward at 400 °C": {"log10_per_second": {"HSE06": 9.2, "HISS": 8.6, "r²SCAN": 10.2}, "spread_in_decades": 1.6, "rate_over_that_with_D_for_every_moving_H": 1.9}, "reverse at 125 °C": {"log10_per_second": {"HSE06": 10.5, "HISS": 10.0, "r²SCAN": 10.4}, "spread_in_decades": 0.5, "rate_over_that_with_D_for_every_moving_H": 2.1}, "reverse at 400 °C": {"log10_per_second": {"HSE06": 11.7, "HISS": 11.4, "r²SCAN": 11.7}, "spread_in_decades": 0.3, "rate_over_that_with_D_for_every_moving_H": 1.9}}, "electrons_in_HSE06": {"gap of amorphous InGaZnO₄, eV": 2.62, "start": {"iao_charges": {"H261": -0.36, "H262": 0.34, "Zn46": 1.45, "In35": 1.01, "Hf149": 1.47, "Hf155": 1.53, "O207": -0.77}, "localised orbitals over the valence edge of amorphous InGaZnO₄": [{"eV": 5.13, "spin": "both", "filling": 0.0, "largest_shares": {"In35": 0.06, "H261": 0.05, "Zn46": 0.05, "In22": 0.03}}]}, "top": {"iao_charges": {"H261": -0.17, "H262": 0.18, "Zn46": 1.45, "In35": 1.12, "Hf149": 1.48, "Hf155": 1.52, "O207": -0.82}}, "end": {"iao_charges": {"H261": 0.03, "H262": 0.01, "Zn46": 1.45, "In35": 1.15, "Hf149": 1.5, "Hf155": 1.52, "O207": -0.84}}}, "ends_in_HSE06": {"start": [{"atom": "H261", "bonds_angstrom": {"In35": 1.912, "Zn46": 1.945}, "bond_angles_degrees": [146.6]}, {"atom": "H262", "bonds_angstrom": {"O207": 0.978}}, {"atom": "Zn46", "bonds_angstrom": {"O99": 1.914, "O96": 1.928, "H261": 1.945, "O81": 1.973}, "bond_angles_degrees": [88.0, 102.0, 102.8, 114.6, 115.6, 128.3]}, {"atom": "In35", "bonds_angstrom": {"H261": 1.912, "O134": 2.103, "O234": 2.144, "O103": 2.223, "O62": 2.248, "O186": 2.308}}, {"atom": "Hf149", "bonds_angstrom": {"O183": 1.908, "O256": 1.954, "O244": 1.98, "O108": 2.082, "O207": 2.205}}, {"atom": "Hf155", "bonds_angstrom": {"O189": 2.07, "O192": 2.083, "O230": 2.107, "O256": 2.109, "O186": 2.142, "O106": 2.253, "O125": 2.323}}, {"atom": "O207", "bonds_angstrom": {"H262": 0.978, "Hf149": 2.205, "In31": 2.245}, "bond_angles_degrees": [90.6, 104.6, 114.7]}], "end": [{"atom": "H261", "bonds_angstrom": {"H262": 0.766}}, {"atom": "H262", "bonds_angstrom": {"H261": 0.766}}, {"atom": "Zn46", "bonds_angstrom": {"O99": 1.871, "O96": 1.889, "O81": 1.954}, "bond_angles_degrees": [101.8, 127.3, 130.8]}, {"atom": "In35", "bonds_angstrom": {"O134": 2.066, "O234": 2.071, "O62": 2.18, "O186": 2.21, "O103": 2.216}}, {"atom": "Hf149", "bonds_angstrom": {"O183": 1.932, "O256": 1.987, "O244": 2.002, "O108": 2.085, "O207": 2.11}}, {"atom": "Hf155", "bonds_angstrom": {"O189": 2.067, "O192": 2.087, "O230": 2.102, "O256": 2.128, "O186": 2.151, "O106": 2.218, "O125": 2.311}}, {"atom": "O207", "bonds_angstrom": {"Hf149": 2.11, "In31": 2.204, "In27": 2.319, "Hf150": 2.457}, "bond_angles_degrees": [90.3, 95.4, 95.5, 109.3, 125.1, 145.8]}]}, "near_atoms_in_HSE06_angstrom": {"start": {"H262": [-0.49, 0.0, -0.06], "H261": [1.11, 0.04, 0.29], "O207": [-1.24, -0.02, -0.68], "In35": [0.97, -1.63, 1.21], "Hf149": [0.16, -0.01, -2.39], "O234": [-0.73, -0.76, 2.19], "O81": [-0.39, 1.93, 1.56], "In27": [-2.2, 0.86, 1.49], "Zn46": [1.24, 1.98, 0.45], "O256": [2.06, 0.14, -1.96], "O62": [-0.45, -2.89, 0.02], "In31": [-2.25, -1.99, -0.31], "Zn54": [0.31, 0.71, 3.08], "O244": [0.05, -1.98, -2.61], "O103": [1.94, -0.36, 2.77], "O186": [2.11, -2.69, -0.49], "O108": [-0.83, 1.78, -2.78], "O99": [1.52, 2.89, -1.21], "O75": [-3.19, -0.93, 1.25], "Zn50": [3.39, 0.45, 1.45], "Hf155": [3.49, -1.23, -1.24], "O96": [2.62, 2.21, 1.78], "Hf150": [-2.82, 1.98, -2.13], "O230": [3.74, -1.36, 0.85], "O61": [-3.9, 0.57, -1.07], "O125": [4.07, 0.91, -0.56], "O183": [0.17, -0.02, -4.3], "O134": [1.42, -3.45, 2.17], "Zn44": [3.01, -3.73, 0.98], "O189": [3.26, -2.46, -2.89], "Zn49": [2.32, 4.02, 2.42], "O106": [4.5, -0.15, -2.93], "O192": [5.43, -1.96, -1.11]}, "top, those over 0.1 Å from the start": {"H262": [0.0, 0.0, 0.0], "H261": [0.84, 0.02, 0.25], "In35": [0.89, -1.73, 1.28], "In27": [-2.11, 0.82, 1.35], "Zn46": [1.24, 2.27, 0.51], "O256": [2.0, 0.17, -1.85]}, "end, those over 0.1 Å from the start": {"H262": [0.66, 0.32, 0.48], "H261": [1.21, 0.2, -0.03], "O207": [-1.51, 0.14, -0.88], "In35": [0.87, -1.78, 1.29], "Hf149": [0.01, 0.02, -2.33], "In27": [-2.08, 0.84, 1.26], "Zn46": [1.31, 2.45, 0.55], "O256": [1.93, 0.15, -1.81], "In31": [-2.25, -1.89, -0.42], "O103": [1.92, -0.4, 2.67], "O186": [2.02, -2.61, -0.41], "Hf150": [-2.8, 1.88, -2.04], "O61": [-4.14, 0.59, -1.07], "O125": [3.97, 0.92, -0.51], "O134": [1.43, -3.55, 2.2], "Zn49": [2.41, 4.11, 2.53], "O106": [4.39, -0.13, -2.9]}}, "run_times": ["r²SCAN relaxation in our DFT code (260 atoms): 120 s on 16 vCPUs (AMD EPYC).", "r²SCAN single point with a search for lower states in our DFT code, 4 runs (260 to 261 atoms): 162 to 272 s each on 32 vCPUs (AMD EPYC, Intel Xeon).", "sketches of the reaction's routes from a model of springs: 5 s on 2 vCPUs (AMD EPYC).", "searches for saddles and their ends with a learned potential, and not DFT (261 atoms): 14 s on one shared H100.", "r²SCAN single point in our DFT code, 3 runs (261 atoms): 91 to 149 s each on 16 vCPUs (AMD EPYC, Intel Xeon).", "r²SCAN relaxation of a reaction's end in our DFT code, 6 runs (261 atoms): 172 to 410 s each on 16 vCPUs (AMD EPYC, Intel Xeon).", "r²SCAN elastic band in our DFT code (261 atoms): 615 s on 32 vCPUs (AMD EPYC).", "HSE06 relaxation in our DFT code (260 atoms): 395 s on 32 vCPUs (AMD EPYC).", "HSE06 single point with a search for lower states in our DFT code (260 atoms): 70 s on one H100.", "HSE06 relaxation of a reaction's end in our DFT code, 2 runs (261 atoms): 21 to 26 s each on one H200.", "HSE06 elastic band in our DFT code (261 atoms): 120 s on one H200.", "HSE06 single point with a search for lower states in our DFT code, 3 runs (261 atoms): 58 to 61 s each on one H200.", "HISS single point with a search for lower states in our DFT code, 4 runs (260 to 261 atoms): 81 to 123 s each on one H200.", "r²SCAN displacements of hydrogen in our DFT code, 3 runs (261 atoms): 880 to 1,459 s each on 16 vCPUs (Intel Xeon)."]}